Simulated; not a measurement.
{"formula": "Mg14FeVO16", "space_group": "Pmmm", "property": "dielectric response", "method": {"name": "r²SCAN+U (U = 2.5 eV on Fe and 1 eV on V) finite displacements for the vibrations and the Born charges, by forces and Berry phases, and HSE06 perturbation theory for the electronic permittivity, at 0 K, in its magnetic order", "program": "dft", "known_error": "In our tests of this method on magnetic insulators in which HSE06 gave a value, most of them with a U, the electronic permittivity was typically 5% from the measured one (12 crystals, whose mean errors reached 10%), and the static one typically 7% (15, many measured at room temperature, whose mean errors reached 21%)."}, "notes": ["Perturbation theory here doesn't take r²SCAN with spin, so the electronic permittivity is HSE06's, on the same structure.", "But for a few atoms, the crystal's cell is nearly 16 copies of a smaller one. The smaller cell's bands and phonon branches are folded into this one's zone, so a gap may be direct, or a state or mode lie at Γ, only by that folding.", "The indices and the reflectance, at normal incidence, hold well below the gap and above the vibrations, and the polarisability is by Clausius and Mossotti's relation. A single permittivity is a mean over directions, and the single index and the reflectance follow from the mean electronic permittivity. The principal indices are listed lowest first, and the birefringence is their spread.", "Tensors have x along a and y in the plane of a and b, and a Born tensor is that of the atom at its site's listed position, with a row for each direction of the field. An element's sites are numbered in the structure's order.", "The listed frequencies are harmonic, at Γ and transverse, with each degenerate set given once. Stability away from Γ wasn't calculated.", "The remaining notes are on the crystal's structure and ground state.", "In our tests on oxides, the gap in r²SCAN with a U missed measured ones by 0.5 eV on average, and was about as often too wide as too narrow.", "r²SCAN+U can choose the wrong magnetic order, or give one to a crystal that really has none."], "caution": "The crystal's structure or ground state is in some doubt; see the notes after the results.", "values": {"static_permittivity": 10.1, "electronic_permittivity": 3.23, "ionic_permittivity": 6.86, "refractive_index": 1.8, "principal_refractive_indices": [1.78, 1.799, 1.813], "birefringence": 0.033, "reflectance_below_the_gap": 0.081, "electronic_polarisability_Å3_per_formula_unit": 30.7, "static_permittivity_tensor": [[10.3, 0, 0], [0, 9.99, 0], [0, 0, 9.98]], "electronic_permittivity_tensor": [[3.24, 0, 0], [0, 3.29, 0], [0, 0, 3.17]], "born_charges_e": [{"site": "Mg1", "mean": 2.02, "tensor": [[1.97, 0, 0], [0, 1.97, 0], [0, 0, 2.11]]}, {"site": "Mg2", "mean": 2.05, "tensor": [[1.98, 0, 0], [0, 1.98, 0], [0, 0, 2.19]]}, {"site": "Mg3", "mean": 2.02, "tensor": [[1.99, 0, 0], [0, 1.99, 0], [0, 0, 2.07]]}, {"site": "Mg4", "mean": 2.0, "tensor": [[2.06, 0, 0], [0, 2.05, 0], [0, 0, 1.88]]}, {"site": "Mg5", "mean": 2.01, "tensor": [[2.03, 0, 0], [0, 1.98, 0], [0, 0, 2.02]]}, {"site": "Mg6", "mean": 2.01, "tensor": [[2.04, 0, 0], [0, 1.95, 0], [0, 0, 2.03]]}, {"site": "Mg7", "mean": 2.01, "tensor": [[1.97, 0, 0], [0, 2.02, 0.03], [0, 0.03, 2.02]]}, {"site": "Fe", "mean": 2.23, "tensor": [[2.03, 0, 0], [0, 2.83, 0], [0, 0, 1.83]]}, {"site": "V", "mean": 1.67, "tensor": [[1.85, 0, 0], [0, 1.52, 0], [0, 0, 1.63]]}, {"site": "O1", "mean": -2.02, "tensor": [[-1.99, 0, 0], [0, -1.97, 0], [0, 0, -2.1]]}, {"site": "O2", "mean": -2.03, "tensor": [[-2.48, 0, 0], [0, -1.98, 0], [0, 0, -1.64]]}, {"site": "O3", "mean": -2.02, "tensor": [[-1.98, 0, 0], [0, -1.98, 0], [0, 0, -2.11]]}, {"site": "O4", "mean": -1.94, "tensor": [[-2.68, 0, 0], [0, -1.6, 0], [0, 0, -1.55]]}, {"site": "O5", "mean": -2.02, "tensor": [[-1.98, 0, 0], [0, -1.98, 0], [0, 0, -2.11]]}, {"site": "O6", "mean": -2.04, "tensor": [[-1.77, 0, 0], [0, -2.69, 0], [0, 0, -1.66]]}, {"site": "O7", "mean": -2.02, "tensor": [[-1.88, 0, 0], [0, -1.97, 0], [0, 0, -2.21]]}, {"site": "O8", "mean": -1.97, "tensor": [[-1.82, 0, 0], [0, -1.79, 0], [0, 0, -2.29]]}, {"site": "O9", "mean": -1.98, "tensor": [[-1.98, 0, 0], [0, -1.98, -0.01], [0, -0.01, -1.98]]}], "infrared_active_frequencies_cm-1": [184, 184, 189, 194, 235, 236, 265, 265, 271, 273, 285, 286, 288, 300, 312, 327, 333, 339, 349, 353, 355, 363, 368, 379, 388, 396, 402, 404, 406, 408, 408, 412, 416, 417, 427, 430, 435, 438, 445, 445, 453, 466, 470, 477, 498, 506, 507, 528, 529, 540, 543, 559, 574, 600, 611], "permittivity_that_each_adds": [0.0, 0.01, 0.02, 0.02, 0.07, 0.0, 0.04, 0.0, 0.0, 0.01, 0.0, 0.0, 0.0, 0.05, 0.0, 0.06, 0.01, 0.01, 0.0, 0.0, 0.0, 0.0, 0.0, 2.09, 1.78, 0.12, 1.81, 0.12, 0.0, 0.0, 0.0, 0.07, 0.0, 0.02, 0.0, 0.04, 0.01, 0.0, 0.0, 0.01, 0.02, 0.03, 0.13, 0.0, 0.01, 0.02, 0.08, 0.05, 0.05, 0.04, 0.01, 0.01, 0.0, 0.01, 0.0], "other_optical_frequencies_cm-1": [203, 209, 213, 214, 260, 263, 296, 310, 318, 323, 330, 336, 345, 358, 361, 365, 368, 374, 393, 396, 397, 409, 415, 420, 422, 429, 431, 444, 460, 479, 480, 480, 483, 495, 574, 611, 632, 635], "highest_polar_longitudinal_frequency_cm-1": 710}, "structure": {"cell": {"a": 4.234, "b": 8.413, "c": 8.465}, "sites": [["Mg", "1a", 0, 0, 0], ["Mg", "1e", 0, 0.5, 0], ["Mg", "2o", 0.5, 0.2495, 0], ["Mg", "2p", 0.5, 0.249, 0.5], ["Mg", "2s", 0.5, 0, 0.2504], ["Mg", "2t", 0.5, 0.5, 0.249], ["Mg", "4u", 0, 0.2491, 0.248], ["Fe", "1c", 0, 0, 0.5], ["V", "1g", 0, 0.5, 0.5], ["O", "1b", 0.5, 0, 0], ["O", "1d", 0.5, 0, 0.5], ["O", "1f", 0.5, 0.5, 0], ["O", "1h", 0.5, 0.5, 0.5], ["O", "2m", 0, 0.251, 0], ["O", "2n", 0, 0.2468, 0.5], ["O", "2q", 0, 0, 0.242], ["O", "2r", 0, 0.5, 0.2457], ["O", "4v", 0.5, 0.2504, 0.251]], "relaxed_in": "r²SCAN+U (U = 2.5 eV on Fe and 1 eV on V)", "starting_structure": "a calculated one from the Materials Project"}, "ground_state": {"method": "r²SCAN+U", "program": "dft", "energy_above_hull_meV_per_atom": 31, "magnetic_order": "antiferromagnetic"}, "notes_on_the_results": {"notes": ["Of the 6.86 that the ions add to the mean permittivity, 2.09 comes from the vibration at 379 cm⁻¹ (kinetic energy 61% O and 38% Mg), 1.81 from that at 402 cm⁻¹ (58% O and 42% Mg) and 1.78 from that at 388 cm⁻¹ (59% O and 41% Mg). The polar vibrations' mean frequency, weighted by what each adds and taken over inverse squares, is 388 cm⁻¹.", "The lowest optical vibration's kinetic energy is 55% Fe, 26% Mg and 19% O, and the highest one's 76% O and 24% Mg.", "The structure's symmetry forbids piezoelectricity.", "For comparison, the crystal was relaxed again and calculated wholly in PBEsol, with a U of 3.5 eV on Fe and 2.4 eV on V. Its volume there is 0.4% larger. Its gap on the k-mesh is then 2.07 eV. That gives a mean electronic permittivity of 3.61 and a static one of 10.8, with the lowest vibration at 176 cm⁻¹. That relaxation, and any run in PBEsol with phonons or Berry phases, count in this record's times, but not in its values.", "The remaining notes are on the crystal's structure and ground state.", "The lowest calculated mixture of competing phases rests on the fitted energy of Fe, with which that metal's compounds are usually off by 0.1 eV for each of its atoms, and seldom by over 0.3. Alloys and other metal-rich compounds of Fe are left out in r²SCAN+U, and one of them might lower the mixture."]}, "run_times": {"this_property": ["r²SCAN+U finite-difference Γ-point phonons with their ground state (64 atoms, 36 k-points, spin-polarised): 2.7 h on 16 vCPUs (AMD EPYC).", "r²SCAN+U single point with Berry-phase polarisation, 49 runs (64 atoms, 4×4×4 k-mesh, spin-polarised): 35 s to 9.2 min each on 16 vCPUs, summing to 2.4 h.", "HSE06 single point (64 atoms, 3×3×3 k-mesh, spin-polarised): 60 min on 16 vCPUs (Intel Xeon).", "HSE06 DFPT permittivity and Born charges with their ground state (64 atoms, 3×3×3 k-mesh, further k-points of its own for the field's response, spin-polarised): 37 min on 32 vCPUs (Intel Xeon).", "PBEsol+U single point, 2 runs (64 atoms, spin-polarised): 65 s (3×3×3 k-mesh) and 2.1 min (96 k-points) on 4 vCPUs.", "PBEsol+U single point (64 atoms, 3×3×3 k-mesh, spin-polarised): 20 s on 16 vCPUs (AMD EPYC).", "PBEsol+U search for the lowest filling of the orbitals (64 atoms, 4 k-points, spin-polarised, light settings): 57 s on 16 vCPUs (AMD EPYC).", "PBEsol+U relaxation (64 atoms, 3×3×3 k-mesh, spin-polarised, 5 steps): 42 s on 16 vCPUs (Intel Xeon).", "PBEsol+U single point with band energies, 2 runs (64 atoms, 96 k-points, spin-polarised): 43 s (bands at 18 k-points) and 1.8 min (bands at 42 k-points) on 16 vCPUs (AMD EPYC).", "PBEsol+U DFPT Γ-point phonons, permittivity and Born charges with their ground state (64 atoms, 36 k-points, 144-point k-mesh for the field's response in a reduced basis, spin-polarised): 6.0 h on 32 vCPUs (Intel Xeon).", "Together these used 308 vCPU-hours."]}}